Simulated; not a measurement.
{"formula": "C15H13ClN2O3", "space_group": "P-1", "property": "electric field gradients and quadrupole couplings", "method": {"name": "r²SCAN+rVV10", "program": "dft", "known_error": "In our tests on 74 crystals, 83 quadrupole couplings of various elements lay typically 10% from the measured ones, and within 25% four times in five, though small ones can be far off."}, "notes": ["The gradients are for atoms at rest. Vzz is the tensor's principal value of largest size. A coupling is the size of eQVzz/h, for the isotope's tabulated quadrupole moment Q (Stone, IAEA, INDC(NDS)-0833, 2021). A site's number counts its element's sites in the structure's order.", "Our tests had no ²H, and no ¹⁴N in a molecule. Where water or a CH₃, NH₃ or NH₄ group turns, a measured coupling is an average, and can be far smaller.", "The remaining notes are on the crystal's structure and ground state.", "In a crystal of molecules, the gap in r²SCAN+rVV10 was typically 35 to 45% narrower than by G₀W₀ in our tests."], "caution": "Some of these results are doubtful; see the notes after them.", "values": {"sites": {"C1": {"Vzz_1e21_V_per_m2": 2.13, "asymmetry": 0.45}, "C2": {"Vzz_1e21_V_per_m2": 2.87, "asymmetry": 0.37}, "C3": {"Vzz_1e21_V_per_m2": 2.46, "asymmetry": 0.91}, "C4": {"Vzz_1e21_V_per_m2": 3.32, "asymmetry": 0.18}, "C5": {"Vzz_1e21_V_per_m2": -2.91, "asymmetry": 0.63}, "C6": {"Vzz_1e21_V_per_m2": 3.1, "asymmetry": 0.24}, "C7": {"Vzz_1e21_V_per_m2": 3.45, "asymmetry": 0.12}, "C8": {"Vzz_1e21_V_per_m2": 2.8, "asymmetry": 0.24}, "C9": {"Vzz_1e21_V_per_m2": 2.69, "asymmetry": 0.48}, "C10": {"Vzz_1e21_V_per_m2": 4.48, "asymmetry": 0.11}, "C11": {"Vzz_1e21_V_per_m2": 3.55, "asymmetry": 0.11}, "C12": {"Vzz_1e21_V_per_m2": 3.07, "asymmetry": 0.37}, "C13": {"Vzz_1e21_V_per_m2": 3.37, "asymmetry": 0.73}, "C14": {"Vzz_1e21_V_per_m2": -3.53, "asymmetry": 0.77}, "C15": {"Vzz_1e21_V_per_m2": 3.52, "asymmetry": 0.3}, "H1": {"Vzz_1e21_V_per_m2": 2.86, "asymmetry": 0.06, "isotope": "2H", "quadrupole_coupling_size_MHz": 0.198, "highest_NQR_line_MHz": 0.151}, "H2": {"Vzz_1e21_V_per_m2": 2.93, "asymmetry": 0.09, "isotope": "2H", "quadrupole_coupling_size_MHz": 0.203, "highest_NQR_line_MHz": 0.156}, "H3": {"Vzz_1e21_V_per_m2": 2.96, "asymmetry": 0.07, "isotope": "2H", "quadrupole_coupling_size_MHz": 0.204, "highest_NQR_line_MHz": 0.157}, "H4": {"Vzz_1e21_V_per_m2": 2.95, "asymmetry": 0.06, "isotope": "2H", "quadrupole_coupling_size_MHz": 0.204, "highest_NQR_line_MHz": 0.156}, "H5": {"Vzz_1e21_V_per_m2": 2.68, "asymmetry": 0.1, "isotope": "2H", "quadrupole_coupling_size_MHz": 0.185, "highest_NQR_line_MHz": 0.143}, "H6": {"Vzz_1e21_V_per_m2": 2.71, "asymmetry": 0.04, "isotope": "2H", "quadrupole_coupling_size_MHz": 0.187, "highest_NQR_line_MHz": 0.142}, "H7": {"Vzz_1e21_V_per_m2": 2.85, "asymmetry": 0.06, "isotope": "2H", "quadrupole_coupling_size_MHz": 0.197, "highest_NQR_line_MHz": 0.151}, "H8": {"Vzz_1e21_V_per_m2": 2.21, "asymmetry": 0.14, "isotope": "2H", "quadrupole_coupling_size_MHz": 0.153, "highest_NQR_line_MHz": 0.12}, "H9": {"Vzz_1e21_V_per_m2": 2.88, "asymmetry": 0.04, "isotope": "2H", "quadrupole_coupling_size_MHz": 0.199, "highest_NQR_line_MHz": 0.151}, "H10": {"Vzz_1e21_V_per_m2": 2.78, "asymmetry": 0.04, "isotope": "2H", "quadrupole_coupling_size_MHz": 0.192, "highest_NQR_line_MHz": 0.146}, "H11": {"Vzz_1e21_V_per_m2": 3.38, "asymmetry": 0.13, "isotope": "2H", "quadrupole_coupling_size_MHz": 0.234, "highest_NQR_line_MHz": 0.183}, "H12": {"Vzz_1e21_V_per_m2": 2.78, "asymmetry": 0.03, "isotope": "2H", "quadrupole_coupling_size_MHz": 0.192, "highest_NQR_line_MHz": 0.145}, "H13": {"Vzz_1e21_V_per_m2": 3.52, "asymmetry": 0.13, "isotope": "2H", "quadrupole_coupling_size_MHz": 0.244, "highest_NQR_line_MHz": 0.191}, "O1": {"Vzz_1e21_V_per_m2": 12.6, "asymmetry": 0.23, "isotope": "17O", "quadrupole_coupling_size_MHz": 7.81, "highest_NQR_line_MHz": 2.32}, "O2": {"Vzz_1e21_V_per_m2": -15.2, "asymmetry": 0.07, "isotope": "17O", "quadrupole_coupling_size_MHz": 9.42, "highest_NQR_line_MHz": 2.82}, "O3": {"Vzz_1e21_V_per_m2": -14.2, "asymmetry": 0.71, "isotope": "17O", "quadrupole_coupling_size_MHz": 8.78, "highest_NQR_line_MHz": 2.44}, "N1": {"Vzz_1e21_V_per_m2": -9.72, "asymmetry": 0.3, "isotope": "14N", "quadrupole_coupling_size_MHz": 4.81, "highest_NQR_line_MHz": 3.97}, "N2": {"Vzz_1e21_V_per_m2": 2.21, "asymmetry": 0.16, "isotope": "14N", "quadrupole_coupling_size_MHz": 1.09, "highest_NQR_line_MHz": 0.862}, "Cl": {"Vzz_1e21_V_per_m2": -2.76, "asymmetry": 0.46, "Vzz_axis": "at 89° to the line to its nearest atom, an H", "isotope": "35Cl", "quadrupole_coupling_size_MHz": 5.46, "highest_NQR_line_MHz": 2.83}}}, "structure": {"cell": {"a": 8.155, "b": 8.856, "c": 9.172, "alpha": 92.45, "beta": 96.4, "gamma": 94.26}, "sites": [["C", "2i", 0.0065, 0.2553, 0.4853], ["C", "2i", 0.0614, 0.806, 0.1433], ["C", "2i", 0.0785, 0.8246, 0.2982], ["C", "2i", 0.1072, 0.8506, 0.5986], ["C", "2i", 0.1181, 0.3601, 0.4153], ["C", "2i", 0.1269, 0.3657, 0.2653], ["C", "2i", 0.163, 0.8917, 0.0643], ["C", "2i", 0.2002, 0.9356, 0.3731], ["C", "2i", 0.209, 0.9478, 0.5293], ["C", "2i", 0.2381, 0.4709, 0.2135], ["C", "2i", 0.2834, -0.0001, 0.1368], ["C", "2i", 0.3016, 0.0222, 0.2871], ["C", "2i", 0.3164, 0.0686, 0.6218], ["C", "2i", 0.3259, 0.5631, 0.4596], ["C", "2i", 0.3392, 0.571, 0.3115], ["H", "2i", 0.0322, 0.2794, 0.9076], ["H", "2i", 0.0459, 0.2894, 0.1898], ["H", "2i", 0.1148, 0.8579, 0.7167], ["H", "2i", 0.1545, 0.8764, 0.9461], ["H", "2i", 0.2121, 0.457, 0.6182], ["H", "2i", 0.2449, 0.4771, 0.0964], ["H", "2i", 0.3625, 0.0674, 0.0731], ["H", "2i", 0.3697, 0.1445, 0.823], ["H", "2i", 0.394, 0.106, 0.3409], ["H", "2i", 0.3966, 0.6373, 0.5446], ["H", "2i", 0.378, 0.3827, 0.8951], ["H", "2i", 0.4262, 0.6554, 0.2753], ["H", "2i", 0.4876, 0.6861, -0.0033], ["O", "2i", 0.3143, 0.0514, 0.7638], ["O", "2i", 0.3929, 0.1739, 0.5713], ["O", "2i", 0.4171, 0.2865, 0.9295], ["N", "2i", 0.0218, 0.2668, 0.6301], ["N", "2i", 0.2186, 0.4595, 0.5062], ["Cl", "2i", 0.2958, 0.5916, 0.8308]], "relaxed_in": "r²SCAN+rVV10", "starting_structure": "a measured one from the Crystallography Open Database"}, "ground_state": {"method": "r²SCAN+rVV10", "program": "dft", "energy_above_hull_meV_per_atom": 195, "magnetic_order": "none"}, "notes_on_the_results": {"notes": ["By Löwdin's projections, Cl's p orbital along the axis of Vzz holds 1.95 electrons, and the two across it 1.87 each on average. These counts move charge from anions to cations, so they compare only between sites with like neighbours, and to about 0.03 electron. In our tests an imbalance of under 0.2 electron followed the gradient poorly.", "Where the asymmetry is near 1, Vzz's sign and axis say little."]}, "run_times": {"this_property": ["r²SCAN+rVV10 single point with electric field gradients (68 atoms, 60 k-points): 18 s on 16 vCPUs (AMD EPYC).", "r²SCAN+rVV10 single point (68 atoms, 60 k-points): 35 s on 16 vCPUs (AMD EPYC).", "Together these used 14 vCPU-minutes."]}}